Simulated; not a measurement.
{"formula": "LiTlSnSe2", "space_group": "C2/m", "property": "refractive index and optical absorption", "method": {"name": "r²SCAN+rVV10 by independent particles, moved to HSE06's gap, without excitons, local fields, phonons or spin–orbit coupling", "program": "dft", "known_error": "In our tests on 54 crystals with direct gaps over 1.2 eV, it missed the refractive index measured below the gap by 3% on average, while Abbe numbers were about a quarter too high, and absorption near the edge was often only half the measured."}, "notes": ["If p, d or f levels of Tl form a band edge, spin–orbit coupling mixes them, which can brighten a weak or forbidden transition, though not one that parity forbids, and can shrink the spread between polarisations.", "Coordinates of k are in the reciprocal axes of the conventional cell.", "The remaining notes are on the crystal's structure and ground state.", "Without spin–orbit coupling, a narrow gap in r²SCAN+rVV10 of a compound of Sb, Te, Hg or Tl can be too wide as well as too narrow."], "caution": "Some of these results are doubtful; see the notes after them.", "structure": {"cell": {"a": 16.46, "b": 4.142, "c": 10.002, "beta": 127.75}, "sites": [["Li", "4i", 0.0687, 0, 0.1825], ["Tl", "4i", 0.1972, 0, 0.6523], ["Sn", "4i", 0.4158, 0, 0.2146], ["Se", "4i", 0.1337, 0, 0.0025], ["Se", "4i", 0.3826, 0, 0.6411]], "relaxed_in": "r²SCAN+rVV10", "starting_structure": "a calculated one from the Alexandria database"}, "values": {"refractive_index_at_long_wavelengths": 3.08, "electronic_permittivity": 9.49, "refractive_index_at_589_nm": 4.0, "refractive_index_at_589_nm_by_polarisation": {"perpendicular to the ab plane": 3.25, "along b": 3.96, "along a": 4.69}, "birefringence_at_long_wavelengths": 0.342, "birefringence_at_589_nm": 1.436, "abbe_number": null, "onset_of_direct_absorption_at_1_per_μm_eV": 1.47, "onset_above_band_gap_eV": 0.57, "onset_of_direct_absorption_at_10_per_μm_eV": 2.04, "direct_absorption_at_589_nm_per_μm": 16, "efficiency_of_an_ideal_solar_cell_0.5_μm_thick_by_direct_absorption_percent": 16.4}, "ground_state": {"method": "r²SCAN+rVV10", "program": "dft", "energy_above_hull_meV_per_atom": 29, "magnetic_order": "none"}, "notes_on_the_results": {"notes": ["Every transition is moved up by 0.23 eV, which makes the least direct gap 1.43 eV, as in HSE06. The band gap in HSE06 is 0.90 eV, and without phonons nothing is absorbed between the two.", "The transition across r²SCAN+rVV10's least direct gap, at a point near k = (0.26, 0, −0.33), is weak: its Kane energy 2|p|²/m is 0.64 eV, as a mean over polarisations. The first transition at that point whose mean Kane energy is 1 eV or more lies 0.25 eV higher.", "Some polarisation reaches 1 per μm at 1.44 eV, and at 1.85 eV all of them do, a spread of 0.41 eV. The first polarisation lies at 19° from c and the last along b, 90° apart.", "Up to 8 eV, the mean ε₂, smoothed by 0.1 eV, has a peak of 12 at 4.6 eV.", "Light of 589 nm lies above the direct gap, so the index there is the real part of a complex one, which we haven't tested and which can change fast with the wavelength. The mean index rises by 0.0355 from 656 to 486 nm, for an Abbe number of 84.2, which doesn't count, since the crystal absorbs at or near those wavelengths.", "Sunlight (AM1.5G) offers 52.1 mA/cm² above the band gap of 0.90 eV, of which a film 500 nm thick on a mirror, with no reflection at its front, absorbs 30.0 by direct transitions. With only the radiative loss of a perfect absorber with that gap, a film's efficiency would be 16.4%. With so indirect a gap a real film also absorbs with a phonon's help, as silicon does, and could be far more efficient.", "Spin–orbit coupling, which is left out, narrows the least direct gap by 0.06 eV, and may move the onsets by as much.", "The onsets share the error of HSE06's gap. In our tests on 27 semiconductors to which it gave under 1 eV, HSE06 missed the measured gap by 0.2 eV on average."]}, "run_times": {"this_property": ["HSE06 single point with band energies (10 atoms, 81 k-points, bands at 8 k-points): 36 s on 16 vCPUs (Intel Xeon).", "r²SCAN+rVV10 single point with independent-particle optics (10 atoms, 135 k-points, 111 bands, k·p interpolation between the k-points): 95 s on 4 vCPUs (Intel Xeon).", "r²SCAN+rVV10 single point with independent-particle optics (10 atoms, 135 k-points, 1 k-point for the optics, 16 empty bands): 53 s on 4 vCPUs (Intel Xeon).", "Together these used 19 vCPU-minutes."]}}